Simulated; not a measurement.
{"property": "migration barrier of a dopant or an impurity", "host": "SiC", "host_structure": "3C", "guest": "Sb", "defect": "interstitial Sb", "charge": 3, "unpaired_electrons": 0, "choice_of_charge": "A rough first look in r²SCAN tried the charges +3, +1, 0 and −1, and set aside 0, for which it had no lowest form that held its carriers. This one was taken as the lowest of the rest over part of the gap. It needn't be the stable one at a given Fermi level.", "definition": "The highest point of the lowest path that was found on which the guest can travel without end in at least one direction, counted from the defect's lowest form (a form is a relaxed local minimum), at a fixed charge and spin. As for diffusion in equilibrium, the path needn't pass through that form, though a guest that starts there has to get out of it first. The guest may take a host atom's site while that atom stays beside it (within 3.3 Å for the lowest form, unless the path has a lower one, and about 4.7 Å on the way, or 0.3 Å more in the larger cell). It leaves out the energy to form the defect, and any trapping at others.", "method": "Plane-wave PAW DFT in our DFT code, on the host's r²SCAN lattice, with the supercell fixed and all atoms free. Forms were relaxed from many starts and joined by climbing-image elastic bands, in r²SCAN at 420 eV, in 128 sites with one mean-value k-point. The search then went on from its low forms and hops in 250 sites with one mean-value k-point. In all it took 176 relaxations and 124 bands in r²SCAN. r²SCAN's barrier is from single points on the deciding structures, at 520 eV with 2×2×2 k-points. HSE06's adds to each of those the change from r²SCAN to HSE06 in the 128-site cell, where both relaxed the forms and the bands. HSE06 had no search of its own. The barrier has no spin polarisation. Single points at 420 eV, with the searches' k-points, then tested the lowest form and the highest saddle against r²SCAN's triplet and, if that lay under 2.5 eV above, against a start with opposite spins. Warnings about magnetism can come from those. A charged cell has a uniform background, and no correction, which would nearly cancel in a barrier. There is no zero-point, thermal, spin–orbit or added dispersion term.", "known_errors": "Against measured barriers of interstitials, r²SCAN missed 13 in covalent semiconductors, mostly silicon, by 0.11 eV on average (at worst 0.75 too low); 5 of H, Li and He in TiO₂, SnO₂ and In₂O₃ by 0.42 eV on average (at worst 1.15 too low); and 10 loosely measured ones, most in nitrides, by 0.43 eV on average (at worst 1.15 too low). HSE06 did about as well. None was of a halogen or in HfO₂, ZrO₂ or Al₂O₃, and a measured barrier can include trapping or be along a harder direction. The search can miss a lower form or path. A second one, with other random starts and twice the effort, moved 3 of 97 barriers by over 0.1 eV. VASP, on the same structures, came within 0.02 eV of 18 r²SCAN barriers of closed-shell defects in hosts with a gap, on average, and 0.11 at worst.", "doubts": ["Some of these results are doubtful; see the notes after them."], "migration_barrier_eV": {"r2SCAN": 3.45, "HSE06": 3.59}, "r2SCAN_barrier_is_for_travel": "in all three dimensions", "directions": {"about": "These are r²SCAN's as relaxed, and those by extent count from form A. Directions and planes are in the conventional cell, and stand for their equivalents, which together may span more dimensions than one path does. All but the lowest had a lighter search, and so are upper bounds.", "r2SCAN_barriers_by_extent_of_travel_eV": {"in all three dimensions": 3.41}}, "path": {"about": "Structures and energies here are r²SCAN's as relaxed, before the final single points, and energies count from form A. A letter stands for all of a form's copies by symmetry, and a hop may be taken either way. Up to five of the lowest forms are listed, with those on the path. Other atoms than those named may lie well off their sites.", "forms": {"A": {"r2SCAN_energy_eV": 0.0, "is": "Sb 0.6 Å from a site of Si, with a displaced Si atom 2.6 Å from it. Nearest to the guest are 3 C at 2.02 to 2.17 Å."}, "B": {"r2SCAN_energy_eV": 0.5, "is": "Sb on a site of C, with a displaced C atom 3.1 Å from it. Nearest to the guest are 4 Si at 2.33 to 2.45 Å and 1 C at 2.38 Å."}, "C": {"r2SCAN_energy_eV": 0.89, "is": "Sb on a site of C, with a displaced C atom 2.1 Å from it. Nearest to the guest are 1 C at 2.10 Å and 3 Si at 2.36 to 2.39 Å."}, "D": {"r2SCAN_energy_eV": 0.91, "is": "Sb on a site of Si, with a displaced Si atom 2.6 Å from it. Nearest to the guest are 4 C at 2.00 to 2.14 Å."}, "E": {"r2SCAN_energy_eV": 3.38, "is": "Sb between the sites, with a displaced Si atom 2.4 Å from it. Nearest to the guest are 2 C at 2.01 Å, 1 C at 2.24 Å and 3 Si at 2.38 to 2.48 Å."}}, "hops": [{"hop": 1, "between": ["C", "A"], "largest_moves": "C by 2.3 Å, Si by 2.0 Å, Sb by 1.9 Å and Si by 1.2 Å", "r2SCAN_energies_along_it_eV": [0.89, 1.39, 1.44, 2.71, 3.29, 3.41, 3.0, 1.95, -0.02], "is_the_highest": true}], "a_sequence_of_hops_that_repeats": [1, 1], "at_the_highest_saddle": "Nearest to the guest are 1 C at 1.89 Å and 2 Si at 2.33 Å."}, "r2SCAN_as_relaxed_by_sites_in_the_supercell_eV": {"128": 4.0, "250": 3.41, "128, for the larger cell's form and saddle": 3.58}, "structures": {"about": "The cells are the host's r²SCAN ones. The atoms are those within 4.5 Å of the guest, in Å from it, as r²SCAN relaxed them. The saddle needn't lie beside the lowest form.", "space_group": "F-43m (216)", "conventional_cell_ang": [[4.356, 0.0, 0.0], [0.0, 4.356, 0.0], [0.0, 0.0, 4.356]], "supercell_ang": [[0.0, 10.891, 10.891], [10.891, 0.0, 10.891], [10.891, 10.891, 0.0]], "lowest_form": ["Sb 0.00 0.00 0.00", "C 0.79 -0.93 -1.61", "C 0.79 1.61 0.93", "C -1.82 -0.83 0.83", "Si -2.60 0.34 -0.34", "C -1.71 1.45 -1.44", "Si 1.81 -1.94 -0.32", "Si 1.81 0.33 1.94", "Si -0.37 -1.89 1.89", "C 2.83 -0.77 0.77", "Si 1.78 0.32 -2.56", "Si 1.78 2.56 -0.32", "C 0.65 -2.99 0.76", "C 0.65 -0.76 2.99", "Si -0.45 -1.91 -2.57", "Si -0.45 2.57 1.91", "Si -2.70 -2.07 -0.32", "Si -2.70 0.32 2.07", "C 2.81 1.40 -1.40", "Si -0.45 2.51 -2.50", "C -1.53 -2.97 -1.42", "C -1.53 1.42 2.97", "Si -2.66 0.34 -2.72", "Si -2.66 2.72 -0.34", "C 0.62 1.40 -3.58", "C 0.62 3.58 -1.40", "Si 3.92 0.32 -0.32", "C -1.54 -0.78 -3.62", "C -1.54 3.62 0.78", "C -3.69 -0.73 -1.39", "C -3.69 1.39 0.74", "Si -0.44 -4.08 -0.31", "Si -0.44 0.31 4.08", "C 2.86 -2.99 -1.43", "C 2.86 1.43 2.99", "C -1.54 -2.94 2.94"], "highest_saddle": ["Sb 0.00 0.00 0.00", "C -0.09 -0.11 1.89", "Si 1.61 1.59 -0.56", "Si -1.61 -1.63 -0.46", "C -0.08 2.17 -1.29", "C 2.20 -0.09 -1.30", "C -2.36 -0.11 -1.30", "C -0.09 -2.38 -1.30", "Si -1.20 1.00 -2.39", "Si 1.02 -1.22 -2.39", "Si -1.30 1.11 2.33", "Si 1.13 -1.32 2.33", "C -2.22 2.04 0.97", "C 2.06 -2.24 0.97", "C 2.21 2.19 1.02", "C -0.08 -0.10 -3.40", "Si -1.17 3.21 -0.11", "Si 3.22 -1.18 -0.11", "C -2.34 -2.35 1.00", "Si -3.38 0.98 -0.12", "Si 1.00 -3.40 -0.12", "C -0.06 2.17 3.23", "C 2.18 -0.08 3.22", "Si 1.01 3.22 2.09", "Si 3.24 0.99 2.09", "C -2.35 -0.12 3.23", "C -0.10 -2.37 3.23", "Si -3.39 -1.18 2.08", "Si -1.17 -3.41 2.08", "Si 1.03 3.26 -2.41", "Si 3.28 1.01 -2.41", "Si -3.43 -1.21 -2.39", "Si -1.19 -3.45 -2.39", "C -0.07 4.27 0.97", "C 4.28 -0.09 0.97"]}, "notes_on_the_results": {"doubts": ["r²SCAN's barrier changed by -0.59 eV from the smaller supercell to the larger, so it may not be converged in the cell's size.", "In r²SCAN a form with the displaced host atom further from the guest, or the host further rearranged, lies up to 0.5 eV below the lowest compact form. It isn't the zero here, so the barrier may be too low by that much, or the defect may break up before it travels."]}, "warnings_in_any_run_including_those_set_aside": {"cutoff_below_recommended": "The cutoff of 420 eV is below the recommended 500 eV.", "neb_end_point": "The first end point has a residual force of 0.0707 eV/Å, so the barrier from this end point is underestimated.", "barrier_in_doubt": "The path is highest at an end point, so it has no barrier, to the accuracy of force_tolerance.", "lost_moment": "An atom or the cell lost its initial magnetic moment."}, "run_times": ["a first look at one charge, with several r²SCAN relaxations side by side, in our DFT code (129 atoms): 229 s on 16 vCPUs (AMD EPYC).", "a stretch of the search, which is many r²SCAN relaxations and elastic bands, in our DFT code, 6 runs (129 to 251 atoms): 776 to 9,883 s each on 16 vCPUs (AMD EPYC).", "r²SCAN single point, in our DFT code, 2 runs (129 atoms): 23 to 26 s each on 16 vCPUs (AMD EPYC).", "r²SCAN single point, at the higher cutoff and on the finer mesh, in our DFT code, 2 runs (251 atoms): 103 to 120 s each on 16 vCPUs (AMD EPYC).", "relaxations in r²SCAN and then in HSE06, in our DFT code (129 atoms): 100 s on 16 vCPUs (AMD EPYC).", "elastic bands in r²SCAN and then in HSE06, with their ends' relaxations, in our DFT code (129 atoms): 1,271 s on 16 vCPUs (AMD EPYC).", "HSE06 single point, in our DFT code (129 atoms): 59 s on 16 vCPUs (AMD EPYC).", "r²SCAN single points that test a closed shell against spin-polarised states, in our DFT code (251 atoms): 301 s on 16 vCPUs (AMD EPYC).", "r²SCAN and HSE06 single points that test a closed shell against spin-polarised states, in our DFT code, 2 runs (129 atoms): 362 to 438 s each on 16 vCPUs (AMD EPYC)."]}